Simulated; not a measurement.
{"formula": "BiInS2", "space_group": "R-3m", "property": "phonon spectrum", "method": {"name": "harmonic phonons by finite displacements in r²SCAN+rVV10", "program": "The DFT code for the forces and phonopy 4.13 for the interpolation, with our own scripts for the force constants and sums", "known_error": "In our tests on crystals that r²SCAN makes metals without moments, the entropy at 298 K was typically 2% from the measured one and at worst 13% too low (13 crystals), the highest optical frequency at Γ, without any longitudinal shift, typically 4% and at worst 14% (14), and the zone's boundary wasn't tested."}, "notes": ["The force constants are from frozen waves at 4 distinct wavevectors, on a superlattice that is at least 8 Å across.", "The electrons are smeared by 0.15 eV, which weakens any anomaly that comes from the Fermi surface.", "On a superlattice under 10 Å across the displacements may be off by 5% or more, since it has few of the long waves on which they rest.", "The sums over the modes are given whether or not the crystal survives to each temperature, and leave out anharmonicity, thermal expansion and the electrons' part.", "The k-points can move a metal's low modes far: in our tests a denser mesh raised one by half in one metal, and made a large imaginary one real in another.", "An instability that the Fermi surface causes between the calculated wavevectors could be missed, as could a weak one to a uniform strain.", "The Debye temperature is that of a Debye spectrum with the same mean frequency, and can lie far from the usual one, which rests on the sound waves.", "The dispersion's lines are in the reciprocal axes of the conventional cell, and run from Γ up to the wave that doubles the primitive cell. A point with * is interpolated, which is least sure for the lowest branches, and can make a real mode imaginary. On a superlattice under 10 Å across, a low mode with * can be off by half or more, as one was in our test of HfVGe.", "Wavevectors q are in the reciprocal axes of the conventional cell.", "The vibrations are calculated without spin–orbit coupling, which can shift them with such heavy atoms.", "The remaining notes are on the crystal's structure and ground state.", "The ground state's two gaps alone don't show whether spin–orbit coupling has inverted the bands."], "caution": "Some of these results are doubtful; see the notes after them.", "values": {"has_imaginary_modes": false, "highest_frequency_cm-1": 229, "optical_frequencies_at_gamma_cm-1": [51, 51, 62, 69, 69, 154, 200, 200, 212], "frequencies_at_zone_boundary_cm-1": {"q = (0, 0, 3/2)": [31, 31, 42, 42, 52, 86, 133, 133, 192, 192, 220, 223], "q = (0, 1/2, 1)": [44, 47, 50, 53, 64, 81, 87, 106, 126, 194, 199, 224], "q = (1/2, 0, 1/2)": [51, 51, 54, 56, 81, 96, 138, 160, 163, 183, 184, 221]}, "dispersion_cm-1": {"(ζ, 0, 0)": {"ζ = 0": [0, 0, 0, 51, 51, 62, 69, 69, 154, 200, 200, 212], "ζ = 3/8*": [42, 47, 52, 67, 73, 94, 135, 147, 160, 179, 181, 211], "ζ = 3/4*": [40, 42, 49, 63, 66, 91, 142, 150, 173, 180, 191, 206], "ζ = 9/8*": [29, 40, 45, 50, 58, 83, 129, 134, 186, 188, 193, 218], "ζ = 3/2": [44, 47, 50, 53, 64, 81, 87, 106, 126, 194, 199, 224]}, "(ζ, ζ, 0)": {"ζ = 0": [0, 0, 0, 51, 51, 62, 69, 69, 154, 200, 200, 212], "ζ = 1/6*": [30, 50, 51, 65, 77, 84, 154, 158, 167, 168, 177, 179], "ζ = 1/4*": [38, 60, 61, 68, 69, 96, 145, 155, 156, 170, 190, 200], "ζ = 1/3*": [45, 50, 66, 69, 88, 88, 155, 160, 164, 173, 174, 181], "ζ = 1/2": [44, 47, 50, 53, 64, 81, 87, 106, 126, 194, 199, 224]}, "(0, 0, ζ)": {"ζ = 0": [0, 0, 0, 51, 51, 62, 69, 69, 154, 200, 200, 212], "ζ = 3/8*": [12, 12, 20, 50, 50, 72, 80, 80, 158, 200, 200, 217], "ζ = 3/4*": [21, 21, 36, 47, 47, 83, 103, 103, 177, 198, 198, 226], "ζ = 9/8*": [28, 28, 44, 44, 48, 85, 124, 124, 194, 194, 202, 229], "ζ = 3/2": [31, 31, 42, 42, 52, 86, 133, 133, 192, 192, 220, 223]}}, "density_of_states": {"bin_width_cm-1": 20, "percent_of_modes": [0, 4, 23, 13, 9, 2, 5, 11, 13, 13, 4, 1]}, "mean_frequency_cm-1": 114, "mean_frequency_by_element_cm-1": {"Bi": 68, "In": 61, "S": 164}, "debye_temperature_of_the_mean_frequency_K": 219, "widest_gap_cm-1": 0, "zero_point_energy_meV_per_atom": 21.3, "vibrational_free_energy_meV_per_atom": {"50 K": 20, "100 K": 12, "200 K": -16, "298 K": -56, "600 K": -224, "1000 K": -506}, "vibrational_entropy_J_per_K_mol_atoms": {"50 K": 8.3, "100 K": 19.4, "200 K": 34.5, "298 K": 44.0, "600 K": 61.1, "1000 K": 73.8}, "isochoric_heat_capacity_J_per_K_mol_atoms": {"50 K": 12.2, "100 K": 19.5, "200 K": 23.3, "298 K": 24.2, "600 K": 24.7, "1000 K": 24.9}, "isochoric_specific_heat_at_298_K_J_per_g_K": 0.249, "mean_on_site_force_constant_N_per_m": {"Bi": 71, "In": 27, "S": 53}, "rms_displacement_along_one_axis_at_298_K_Å": {"Bi": 0.111, "In": 0.145, "S": 0.109}, "rms_displacement_along_one_axis_at_0_K_Å": {"Bi": 0.038, "In": 0.051, "S": 0.059}, "rms_displacement_by_axis_at_298_K_Å": {"Bi": {"c": 0.122, "perpendicular to c": 0.106}, "In": {"c": 0.148, "perpendicular to c": 0.144}, "S": {"c": 0.117, "perpendicular to c": 0.104}}}, "structure": {"cell": {"a": 4.097, "c": 21.12}, "sites": [["Bi", "3a", 0, 0, 0], ["In", "3b", 0, 0, 0.5], ["S", "6c", 0, 0, 0.2576]], "relaxed_in": "r²SCAN+rVV10", "starting_structure": "a calculated one from the Alexandria database"}, "ground_state": {"method": "r²SCAN+rVV10", "program": "dft", "energy_above_hull_meV_per_atom": 166, "magnetic_order": "none"}, "notes_on_the_results": {"notes": ["The zone's boundary is listed only where a wave doubles the cell. The softest mode there has 93% of its kinetic energy on Bi, and moves the atoms mostly perpendicular to c. Bi moves furthest.", "The spectrum has no gap wider than 6 cm⁻¹.", "It's calculated as a metal, without LO–TO splitting, so if the real crystal has a gap, the top of each band of modes may be too low.", "The remaining notes are on the crystal's structure and ground state.", "Another structure of this formula, one from Alexandria in space group P2_1/m, lies 136 meV per atom below the crystal.", "The ground state's bands, in r²SCAN+rVV10, touch or overlap only slightly, and that functional can close a real gap."]}, "run_times": {"this_property": ["r²SCAN+rVV10 single point (4 atoms, 1,568 k-points): 19 s on 4 vCPUs (Intel Xeon).", "r²SCAN+rVV10 single point, 18 runs: from 17 s to 50 s (both of those: 8 atoms, 784 k-points) on 16 vCPUs, summing to 11 min.", "phonopy, phonon spectrum and thermal properties from given force constants (4 atoms): 1 s on 4 vCPUs (AMD EPYC).", "phonopy, phonon density of states from given force constants (4 atoms): 1 s on 4 vCPUs (AMD EPYC).", "phonopy, phonon dispersion from given force constants (4 atoms): 1 s on 4 vCPUs (AMD EPYC).", "Together these used 3.0 vCPU-hours."]}}